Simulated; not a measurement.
{"formula": "SrCaMgZn", "space_group": "P4mm", "property": "electric field gradients and quadrupole couplings", "method": {"name": "r²SCAN", "program": "dft", "known_error": "In our tests on 74 crystals, 83 quadrupole couplings of various elements lay typically 10% from the measured ones, and within 25% four times in five, though small ones can be far off."}, "notes": ["The gradients are for atoms at rest. Vzz is the tensor's principal value of largest size. A coupling is the size of eQVzz/h, for the isotope's tabulated quadrupole moment Q (Stone, IAEA, INDC(NDS)-0833, 2021)."], "caution": "Some of these results are doubtful; see the notes after them.", "structure": {"cell": {"a": 3.852, "c": 8.141}, "sites": [["Sr", "1a", 0, 0, 0], ["Ca", "1a", 0, 0, 0.4464], ["Mg", "1b", 0.5, 0.5, 0.7025], ["Zn", "1b", 0.5, 0.5, 0.247]], "relaxed_in": "r²SCAN", "starting_structure": "a calculated one from the Alexandria database"}, "values": {"sites": {"Sr": {"Vzz_1e21_V_per_m2": -1.51, "asymmetry": 0.0, "isotope": "87Sr", "quadrupole_coupling_size_MHz": 11.1, "highest_NQR_line_MHz": 1.85}, "Ca": {"Vzz_1e21_V_per_m2": 0.76, "asymmetry": 0.0, "isotope": "43Ca", "quadrupole_coupling_size_MHz": 0.748, "highest_NQR_line_MHz": 0.16}, "Mg": {"Vzz_1e21_V_per_m2": -0.22, "asymmetry": 0.0, "isotope": "25Mg", "quadrupole_coupling_size_MHz": 1.04, "highest_NQR_line_MHz": 0.312}, "Zn": {"Vzz_1e21_V_per_m2": -0.41, "asymmetry": 0.0, "Vzz_axis": "along c", "isotope": "67Zn", "quadrupole_coupling_size_MHz": 1.2, "highest_NQR_line_MHz": 0.361}}}, "ground_state": {"method": "r²SCAN", "program": "dft", "energy_above_hull_meV_per_atom": 44, "magnetic_order": "none"}, "notes_on_the_results": {"notes": ["At Sr, Ca and Mg, a coarser mesh of k-points may change the gradient by up to a quarter, or by 0.04 × 10²¹ V/m² where it is small."]}, "run_times": {"this_property": ["r²SCAN single point with electric field gradients (4 atoms, 8,712 k-points): 20 s on 16 vCPUs (AMD EPYC).", "r²SCAN single point with electric field gradients (4 atoms, 3,150 k-points): 33 s on 4 vCPUs (AMD EPYC).", "Together these used 7.5 vCPU-minutes."]}}